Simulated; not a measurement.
{"formula": "Ag2AuSn2", "space_group": "P-1", "property": "orbital make-up of the electronic states", "method": {"name": "r²SCAN, with Löwdin's projections of the states", "program": "our DFT code", "known_error": "In our tests on 61 crystals, our DFT code and VASP agreed within 0.05 eV on a centre and 1 point on a share nine times in ten, but another choice of orbitals often changes a share by 10 to 60% of itself, and typically moves a centre by 0.1 eV, or by 0.3 for an early metal's d and 0.7 for a metal's p."}, "notes": ["Our DFT code projects the states on free atoms' orbitals, made orthogonal by Löwdin's method, and our own script averages over energy, so counts and shares are approximate.", "A shell's centre is the mean energy of the middle 80% of its filled states, over all its element's atoms, and its marks are the means around their 10% and 90% points. Its count includes its share of the bonds, so a formally empty shell has one too.", "Energies are from the Fermi level, and states are counted down to −12 eV, or −17 for Sn 5s and Sn 5p. A shell may have gaps between its marks, so its centre is a mean and needn't be a level. Weight in a distant band can pull a mark far out, and the centre too.", "Densities of states are of both spins, and are converged to about 5%, except beside narrow peaks and in dips. Those at the Fermi level are averaged over about 0.1 eV, so beside a steep edge they take in its tail.", "The rest of the states lies in shells that aren't named, such as most elements' outer s, or in no orbital, as between the atoms. Most metals' empty p shells aren't projected on, so their neighbours' counts and shares take in part of that weight.", "These states are calculated without spin–orbit coupling, which would split Au 5d and Sn 5p.", "The remaining notes are on the crystal's structure and ground state.", "The crystal's structure is within 0.1 Å of space group C2/m.", "r²SCAN puts grey tin, the reference for Sn, about 0.1 eV per atom too far below white tin, the metal (against the real difference in Mehl et al., arXiv:2010.07168). So a metal's formation energy can be about 0.1 eV too high for each Sn atom, as our fit to measured intermetallics also finds, with a wide scatter. That changes its energy above the hull only where elemental Sn is a competing phase."], "values": {"filled_shells": {"Ag 4d": {"electrons_per_atom": 9.8, "centre_eV": -5.15, "lower_mark_eV": -6.2, "upper_mark_eV": -3.9}, "Au 5d": {"electrons_per_atom": 9.7, "centre_eV": -4.85, "lower_mark_eV": -6.3, "upper_mark_eV": -3.5}, "Sn 5s": {"electrons_per_atom": 1.7, "centre_eV": -7.22, "lower_mark_eV": -9.7, "upper_mark_eV": -1.8}, "Sn 5p": {"electrons_per_atom": 2.8, "centre_eV": -3.26, "lower_mark_eV": -6.9, "upper_mark_eV": -0.6}}, "states_at_the_fermi_level_per_eV_per_atom": 0.31, "mean_states_per_eV_per_atom_in_ranges_from_the_fermi_level": {"−1.5 to 0 eV": 0.36, "−0.3 to 0 eV": 0.3, "0 to 0.3 eV": 0.3, "0 to 1.5 eV": 0.34}, "shares_at_the_fermi_level_percent": {"Sn 5p": 59, "Sn 5s": 9, "Ag 4d": 7, "Au 5d": 4, "the rest": 21}, "states_at_the_fermi_level_per_eV_per_atom_of_its_element": {"Ag 4d": 0.054, "Au 5d": 0.068, "Sn 5s": 0.069, "Sn 5p": 0.47}}, "structure": {"cell": {"a": 4.212, "b": 5.171, "c": 5.62, "alpha": 82.17, "beta": 89.79, "gamma": 65.89}, "sites": [["Ag", "2i", 0.2996, 0.3999, 0.1782], ["Au", "1a", 0, 0, 0], ["Sn", "2i", 0.392, 0.2187, 0.6844]], "relaxed_in": "r²SCAN", "starting_structure": "a calculated one from the Alexandria database"}, "ground_state": {"method": "r²SCAN", "program": "our DFT code", "energy_above_hull_meV_per_atom": 79, "magnetic_order": "none"}, "notes_on_the_results": {"notes": ["Within 1.5 eV of the Fermi level the density of states, per eV and atom and averaged over about 0.1 eV, is highest (0.44) at −0.90 eV. Within 1.5 eV of the Fermi level it is lowest (0.29) at +0.30 eV."]}, "run_times": {"this_property": ["Our DFT code, r²SCAN single point with density of states (5 atoms, 504 k-points, 2,856-point k-mesh for the density of states): 36 s on 16 vCPUs (AMD EPYC)."]}}